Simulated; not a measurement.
{"formula": "GaSe", "space_group": "P-6m2", "property": "second-order optical susceptibility", "method": {"name": "r²SCAN perturbation theory to third order, for the electrons at low frequency with the ions held, on the structure from r²SCAN+rVV10", "program": "The DFT code, with our own scripts for the figures over directions", "known_error": "In our tests on CdTe, ZnGeP₂, GaAs and ZnO, whose gaps in r²SCAN are under 1.5 eV, the largest entries were 1.2, 1.2, 1.35 and 3.2 times those measured with infrared light (ZnO's by Zu et al., arXiv:2304.14532), and a smaller entry was far rougher."}, "notes": ["The response has local fields but no excitons, and keeps r²SCAN's own gap, which is about 1.5 eV on its k-mesh, though a mesh can miss the band edges.", "d is half of χ⁽²⁾, in Voigt's notation with x along a and z along c. Symmetry, and Kleinman's at low frequency, gives the entries that aren't listed, and all change sign in the inverted crystal.", "A powder's d is Kurtz and Perry's root mean square over orientations, which ignores phase matching. The largest d is a size, without its sign.", "Miller's ratio is the powder's d over the cube of the mean linear susceptibility.", "A direction in square brackets is a lattice vector's.", "The remaining notes are on the crystal's structure and ground state.", "The gap in r²SCAN+rVV10 is typically 20 to 30% too narrow, by our tests."], "caution": "Some of these results are doubtful; see the notes after them.", "structure": {"cell": {"a": 3.755, "c": 16.064}, "sites": [["Ga", "2g", 0, 0, 0.0757], ["Ga", "2h", "1/3", "2/3", 0.4243], ["Se", "2g", 0, 0, 0.3523], ["Se", "2i", "2/3", "1/3", 0.1477]], "relaxed_in": "r²SCAN+rVV10", "starting_structure": "a measured one from the Crystallography Open Database"}, "values": {"powder_d_pm_per_V": 21.0, "largest_d_with_pump_and_harmonic_polarised_alike_pm_per_V": 30.5, "light_polarised_for_that_d": "along [1 −1 0]", "d_pm_per_V": {"d22": -30.5}, "refractive_indices_for_light_polarised": {"across c": 2.724, "along c": 2.392}, "miller_ratio_pm_per_V": 0.105}, "measured": ["Measured: refractive index 2.993 (at 630 nm, in the basal plane, quoted from Abdullaev 1975).", "Measured: refractive index 2.506 (at 1000 nm, along c, Mueller-matrix imaging ellipsometry)."], "ground_state": {"method": "r²SCAN+rVV10", "program": "dft", "energy_above_hull_meV_per_atom": 0, "magnetic_order": "none"}, "notes_on_the_results": {"notes": ["The k-points, the basis and the real-space grids leave an error of up to about 8% of the largest entry of χ⁽²⁾. That is the program's own bound, whose part from the k-points was 2 to 25 times the true error in our tests."]}, "run_times": {"this_property": ["r²SCAN DFPT Raman tensors and χ⁽²⁾ with their ground state (8 atoms, 72 k-points, 784-point k-mesh for the field's response in a reduced basis): 49 min on 16 vCPUs (AMD EPYC)."]}}